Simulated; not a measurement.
{"formula": "BaMgTe2O7", "space_group": "Ama2", "property": "relaxed structure and formation energy", "method": {"name": "r²SCAN", "program": "our DFT code", "known_error": "On oxides and halides in our tests, it missed measured formation enthalpies by 0.07 eV per atom and volumes by 1% on average. Its competing phases and elements may have used one too. Put on one zero, their energies agreed within 0.13 meV per atom in nine of ten, but about one magnetic run in fifty ended in another state."}, "notes": ["A learned potential took the relaxation's first steps, and DFT finished it. No distortion of lower symmetry was looked for, except any that an order of spins or orbitals brings, so the crystal may be unstable against one.", "The values with spin–orbit coupling rest on a further run, with no atom moved. All the others leave it out. In our tests on six compounds, our DFT code and VASP differed by 0.01 eV per atom on average in the coupling's effect on the formation energy.", "The hull is built from a list of measured and predicted phases of these elements, in the same method. Most of those were relaxed by a learned potential and then loosely by DFT, which in a few left the potential's cell as it was.", "A label such as Te1 counts that element's sites, in the structure's order.", "The formation energy is relative to bcc Ba, hcp Mg, trigonal Te and O₂ molecules.", "Our list of phases has no other structure of this formula, so none was compared.", "The gap in r²SCAN is typically 20 to 30% too narrow, by our tests."], "values": {"formation_energy_eV_per_atom": -1.957, "energy_above_hull_meV_per_atom": 0, "cohesive_energy_eV_per_atom": 4.52, "band_gap_eV": 2.75, "gap_is_direct": false, "least_direct_gap_eV": 2.77, "density_g_per_cm3": 5.63, "volume_Å3_per_atom": 14.19, "magnetic_order": "none", "formation_energy_with_spin_orbit_eV_per_atom": -1.946, "band_gap_with_spin_orbit_eV": 2.75, "least_direct_gap_with_spin_orbit_eV": 2.77, "dimensions_of_bonding": 3, "is_polar": true, "nearest_neighbours_Å": {"Te–O": 1.85, "Mg–O": 2.01, "Ba–O": 2.8}, "neighbours": {"Ba": "12 O (10 at 2.80 to 3.00 and 2 at 3.60 Å) [2 more O at 4.24 to 4.35 Å]", "Mg": "5 O (2 at 2.01, 1 at 2.02 and 2 at 2.05 Å) [MgO₅ square pyramid]", "Te1": "6 O at 1.88 to 2.01 Å [TeO₆ octahedron, angles 84 to 95°]", "Te2": "4 O (2 at 1.85, 1 at 2.01 and 1 at 2.32 Å)", "O1": "2 Te at 2.01 Å (131° apart) and 2 Ba at 3.60 Å", "O2": "2 Te at 1.97 and 2.01 Å (125° apart) and 2 Ba at 3.00 Å", "O3": "2 Te at 1.92 and 2.32 Å and 1 Mg at 2.02 Å", "O4 and O5": "1 Te at 1.85 to 1.88 Å, 1 Mg at 2.01 to 2.05 Å and 2 Ba at 2.80 to 3.00 Å"}, "shortest_distances_of_other_pairs_Å": {"Ba–Te": 3.78, "Ba–Mg": 3.82}, "lowest_mixture_of_other_formulas": [{"formula": "BaTe2O6", "space_group": "Cmcm", "share_of_atoms": 0.521, "formation_energy_eV_per_atom": -1.68, "structure_is_from": "the Materials Project"}, {"formula": "Mg3TeO6", "space_group": "R-3", "share_of_atoms": 0.289, "formation_energy_eV_per_atom": -2.336, "structure_is_from": "the Materials Project"}, {"formula": "Ba3Te4O11", "space_group": "P-1", "share_of_atoms": 0.149, "formation_energy_eV_per_atom": -1.95, "structure_is_from": "the Materials Project"}, {"formula": "Ba2MgTeO6", "space_group": "Fm-3m", "share_of_atoms": 0.041, "formation_energy_eV_per_atom": -2.521, "structure_is_from": "OQMD"}], "energy_above_that_mixture_meV_per_atom": -12}, "measured": ["Measured at an unlisted temperature: a = 5.558 Å, b = 15.215 Å and c = 7.307 Å (Yeon et al., Inorganic Chemistry, 2012; COD 4328447). The relaxed volume is 1.0% larger. In the measured cell, the relaxed fractional coordinates put every atom within 0.02 Å of its measured place.", "Measured: volume 14.04 Å³/atom (296 K, diffraction)."], "structure": {"cell": {"a": 5.579, "b": 15.279, "c": 7.324}, "sites": [["Ba", "4b", 0.25, 0.2088, 0], ["Mg", "4b", 0.25, 0.1175, 0.4856], ["Te", "4b", 0.25, 0.4221, 0.7383], ["Te", "4b", 0.25, 0.4263, 0.2553], ["O", "4a", 0, 0, 0.125], ["O", "4b", 0.25, 0.364, 0.4975], ["O", "4b", 0.25, 0.4857, 0.9641], ["O", "8c", 0.0057, 0.1439, 0.6879], ["O", "8c", 0.0061, 0.3444, 0.8089]], "relaxed_in": "r²SCAN", "before_relaxation": {"source": "a measured one from the Crystallography Open Database", "space_group": "Ama2", "cell": {"a": 5.558, "b": 15.215, "c": 7.307}, "sites": [["Ba", "4b", 0.25, 0.2085, 0], ["Mg", "4b", 0.25, 0.1186, 0.4868], ["Te", "4b", 0.25, 0.4221, 0.7378], ["Te", "4b", 0.25, 0.4263, 0.2564], ["O", "4a", 0, 0, 0.1238], ["O", "4b", 0.25, 0.3641, 0.4957], ["O", "4b", 0.25, 0.4858, 0.962], ["O", "8c", 0.0054, 0.1434, 0.6901], ["O", "8c", 0.0047, 0.3447, 0.809]]}}, "notes_on_the_results": {"notes": ["Through its 12 O, Ba shares faces with 2 Te, edges with 4 Ba, 4 Mg and 5 Te, and corners with 4 Ba. Through its 5 O, Mg shares edges with 4 Ba, and corners with 6 Te. Through its 6 O, Te1 shares faces with 2 Ba, edges with 2 Ba, and corners with 3 Mg and 4 Te (Te–O–Te 125 to 131°). Through its 4 O, Te2 shares edges with 3 Ba, and corners with 3 Mg and 2 Te (Te–O–Te 125 to 127°).", "The relaxed crystal is itself among the listed phases, one from the Materials Project, and the Materials Project or the COD lists a sample in its space group.", "No moments survive from a start with parallel spins.", "The band gap is indirect, from Γ to a point near k = (0, 0, 0.42). The least direct gap lies at a point near k = (0, 0, 0.4). Here k is in the reciprocal axes of the conventional cell."]}, "run_times": {"relaxation_and_ground_state": ["The learned potential PET-MAD, first guess at the structure, which DFT may not use (22 atoms): 13 s on 4 vCPUs (AMD EPYC).", "Our DFT code, r²SCAN single point, 3 runs (22 atoms): from 10 s (24 k-points) to 33 s (120 k-points) on 4 vCPUs (AMD EPYC), summing to 76 s.", "Our DFT code, r²SCAN relaxation (22 atoms, 36 k-points, 6 steps): 12 s on 16 vCPUs (AMD EPYC).", "Our DFT code, r²SCAN single point with band energies (22 atoms, 36 k-points, bands at 52 k-points): 16 s on 16 vCPUs (AMD EPYC).", "Our DFT code, r²SCAN single point with band energies, 2 runs (22 atoms, 36 k-points): 18 s (bands at 10 k-points) and 23 s (bands at 23 k-points) on 4 vCPUs (AMD EPYC).", "Our DFT code, r²SCAN+SOC single point with band energies (22 atoms, 24 k-points, bands at 12 k-points): 23 s on 16 vCPUs (AMD EPYC).", "Together these used 22 vCPU-minutes."]}}